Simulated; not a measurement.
{"material": "amorphous TiO₂", "defect": "P in place of Ti", "method": "These results are calculated by density functional theory, in the hybrid HSE06 unless a key names another functional. The film is modelled by 6 periodic cells, with no surface, which were chosen from 8 for a low energy and a wide gap. First the learned potential PET-MAD-S 1.6 quenched them from the melt at about 50 K/ps, with springs to keep hot anions from pairing. r²SCAN then aged each by keeping whichever of over 100 local disturbances lowered it, and r²SCAN+rVV10 relaxed it to zero stress. Plain r²SCAN then relaxed its atoms once more. Each site is a random Ti atom of a cell. The film only relaxes about the defect, and isn't melted or annealed with it, so an impurity that was there during growth may be bonded otherwise. Our plane-wave PAW DFT code relaxed each charge at fixed volume and spin, first in r²SCAN (500 eV) from distorted starts and from the neighbouring charges' structures, and then in HSE06 (450 eV) from the best of those, at Γ. Spin–orbit coupling and zero-point motion are left out. Charged cells have Kumagai and Oba's correction, and vertical levels that of Gake et al., both in our own code, with the film's dielectric constants from perturbation theory in r²SCAN, at Γ in one to three of its cells.", "known_error": "In our tests, mostly on vacancies, H and main-group guests in oxides and nitrides, a site's thermodynamic level in HSE06 moved by 0.05 eV in VASP at the same structures (root mean square), by 0.2 in a cell four times as large, and by 0.2 with 60% more starts, which moved a mean of six sites by 0.1. Most hardly moved, and a few by 1 eV or more. Those starts moved HSE06's vertical levels by 0.4 eV, and formation energies in both HSE06 and r²SCAN by 0.2, apart from two sites in Si₃N₄. Where we compared them, HSE06's gaps of such cells lay from about 1.5 eV under measured ones (SiO₂ and AlN) to about 1 over (Nb₂O₅), so whether a level near an edge is in a real film's gap isn't settled.", "check_against_measurements": "In HSE06, eleven vertical levels in amorphous oxides were 0.9 eV from measured absorption, photoemission and detrapping energies (root mean square), which misses our bar of 0.6, though an absorption also has the attraction that these leave out. The error in a change was 1.2 eV, against 2.1 for predicting none. HSE06's thermodynamic levels in two silicate glasses failed against redox potentials in melts: under 80% of pairs were in order, and changes were worse than predicting none. A melt compensates each charge and these cells don't, and the errors follow the defect's charge, by about 1 eV for each unit.", "definitions": "A level is the Fermi level at which two relaxed charges are equal in energy, whatever barrier lies between them. A vertical level keeps the atoms of its first charge, and has no attraction between electron and hole. Each method's edges are its own highest filled and lowest empty levels of the same cell with nothing added. They can be tail states, and they and the film's own traps can lie on the miscoordinated atoms that a fast quench leaves. U is the level at which a charge gains an electron less that at which it loses one. It is given only at sites where every carrier is on or beside the defect, and the spin on the P changes in both steps with no bond between anions made or broken, so its mean needn't be the difference of the mean levels. A carrier counts as spread if under about half of it lies in a sphere of 15 atoms' volume. So small a cell can't hold a shallow, hydrogen-like state. A state with no unpaired electron is spin-restricted. Each method has its own state of each charge, which is the lowest that it found, except that one with a spread carrier has to be 0.7 eV lower to count, and one with a carrier trapped elsewhere 0.5 eV. Charges that weren't tried can be lower, as the film itself can trap further carriers. A bond is any contact within 0.45 Å of the covalent radii's sum that no third atom bridges at over 80°. Formation energies have the Fermi level at the method's own valence edge, and exchange atoms with black P and ω-Ti. They leave out what the glass itself gained, where undoing the defect shows a gain. If the P held all the change, its formal valence would be the charge plus 4. An atom's spin or share is that in its Voronoi cell.", "charges_tried": ["+1", "0", "−1"], "site": "4 of 6", "place_angstrom": [7.01, 7.44, 2.92], "bonds_of_the_Ti_that_was_there_in_r2scan": "O at 1.84, O at 1.90, O at 1.92, O at 1.99, O at 2.02, O at 2.19 Å", "the_host_cells_atoms_by_number_of_bonds_in_r2scan": {"O": {"2": 16, "3": 46, "4": 10}, "Ti": {"4": 2, "5": 7, "6": 22, "7": 5}}, "structure_before_relaxing_made_from_the_r2scan_host": {"lattice_angstrom": [[10.589, 0.21, 0.247], [0.209, 10.843, 0.093], [0.248, 0.098, 10.787]], "positions_angstrom": {"O1": [4.36, 4.48, 0.69], "O2": [4.4, 3.55, 3.91], "O3": [6.6, 5.68, 9.8], "O4": [8.26, 1.69, 6.59], "O5": [0.23, 1.23, 9.55], "O6": [7.53, 3.65, 0.26], "O7": [5.27, 7.75, 9.95], "O8": [6.3, 8.4, 4.4], "O9": [2.71, 1.0, 9.96], "O10": [9.65, 1.86, 1.42], "O11": [5.15, 6.38, 3.42], "O12": [9.17, 4.1, 5.79], "O13": [9.73, 1.47, 4.36], "O14": [2.16, 7.64, 7.29], "O15": [6.7, 1.44, 4.33], "O16": [5.92, 8.26, 1.43], "O17": [1.65, 4.91, 0.65], "O18": [1.21, 3.0, 5.16], "O19": [9.97, 8.36, 7.82], "O20": [5.02, 11.01, 8.32], "O21": [1.53, 2.36, 2.55], "O22": [9.52, 4.67, 0.93], "O23": [6.15, 6.33, 6.13], "O24": [5.36, 10.74, 5.59], "O25": [3.48, 8.51, 4.7], "O26": [8.58, 3.46, 3.26], "O27": [1.55, 10.95, 1.4], "O28": [8.72, 2.81, 9.04], "O29": [8.7, 8.13, 2.75], "O30": [2.65, 4.91, 3.05], "O31": [4.94, 8.17, 7.07], "O32": [1.84, 6.01, 9.26], "O33": [10.25, 10.26, 3.14], "O34": [4.23, 5.68, 8.46], "O35": [10.91, 2.48, 7.53], "O36": [5.1, 2.55, 6.89], "O37": [10.17, 9.68, 0.49], "O38": [9.34, 7.13, 9.93], "O39": [0.26, 6.91, 0.8], "O40": [6.67, 3.71, 5.25], "O41": [6.74, 1.2, 0.63], "O42": [2.88, 9.31, 10.65], "O43": [2.73, 1.71, 7.47], "O44": [11.11, 8.79, 5.41], "O45": [5.82, 2.89, 9.52], "O46": [7.45, 5.16, 7.65], "O47": [3.3, 1.69, 4.91], "O48": [8.9, 10.67, 8.82], "O49": [8.42, 9.99, 5.31], "O50": [7.3, 6.3, 1.31], "O51": [4.2, 1.84, 1.37], "O52": [4.95, 10.31, 0.23], "O53": [2.67, 10.22, 6.71], "O54": [0.58, 3.67, 9.79], "O55": [10.02, 5.3, 8.28], "O56": [1.89, 4.13, 7.5], "O57": [6.98, 10.3, 2.7], "O58": [10.8, 6.26, 3.55], "O59": [3.26, 3.32, 9.47], "O60": [7.68, 5.84, 3.73], "O61": [0.97, 5.72, 5.89], "O62": [1.43, 8.18, 2.59], "O63": [10.82, 11.07, 6.74], "O64": [1.62, 10.93, 4.31], "O65": [6.15, 3.85, 2.23], "O66": [8.93, 6.74, 6.02], "O67": [0.88, 9.55, 8.85], "O68": [3.35, 6.85, 1.35], "O69": [7.35, 7.69, 8.48], "O70": [3.64, 5.91, 5.79], "O71": [7.95, 9.17, 10.67], "O72": [3.68, 9.83, 2.31], "Ti73": [6.67, 10.25, 0.93], "Ti74": [4.72, 7.19, 5.14], "Ti75": [4.5, 4.93, 2.55], "Ti76": [3.33, 4.97, 10.17], "Ti77": [9.33, 1.34, 7.91], "Ti78": [10.54, 7.0, 5.12], "Ti79": [0.19, 1.1, 2.45], "Ti80": [3.29, 0.39, 0.86], "Ti81": [7.06, 7.41, 10.6], "Ti82": [7.59, 5.26, 5.56], "Ti83": [10.26, 8.7, 2.05], "Ti84": [9.67, 3.01, 10.75], "Ti85": [5.87, 6.61, 8.03], "Ti86": [2.47, 3.14, 3.86], "Ti87": [4.48, 9.92, 6.96], "Ti88": [1.69, 1.22, 5.97], "Ti89": [2.62, 5.83, 7.33], "Ti90": [1.63, 6.22, 1.99], "Ti91": [8.24, 2.57, 4.84], "Ti92": [4.11, 8.37, 0.59], "Ti93": [1.15, 9.03, 7.07], "Ti94": [7.24, 4.03, 9.18], "Ti95": [2.43, 9.41, 3.56], "Ti96": [5.74, 2.72, 0.76], "Ti97": [8.95, 6.79, 8.0], "Ti98": [1.48, 10.5, 10.35], "Ti99": [6.82, 10.24, 4.49], "Ti100": [10.8, 4.31, 6.84], "Ti101": [9.6, 9.2, 9.55], "Ti102": [10.9, 5.87, 10.48], "Ti103": [1.59, 2.42, 8.87], "Ti104": [5.2, 2.29, 5.07], "Ti105": [4.44, 1.93, 8.4], "Ti106": [10.11, 10.49, 5.02], "Ti107": [7.96, 4.62, 2.05], "P108": [7.01, 7.44, 2.92]}}, "gap_in_hse06_ev": 4.23, "gap_in_r2scan_ev": 2.96, "levels": [{"charges": "+1/0", "above_valence_edge_in_hse06_ev": 3.37, "below_conduction_edge_in_hse06_ev": 0.86, "above_valence_edge_in_r2scan_ev": 2.75, "notes_on_hse06": ["Here a carrier lies mainly on the film's atoms beyond the defect's first neighbours at charge 0, in a trap that the film has anyway or that the defect made."]}, {"charges": "0/−1", "above_valence_edge_in_hse06_ev": 3.46, "below_conduction_edge_in_hse06_ev": 0.77, "above_valence_edge_in_r2scan_ev": 2.93, "notes_on_hse06": ["Here a carrier lies mainly on the film's atoms beyond the defect's first neighbours at charge 0 and −1, in a trap that the film has anyway or that the defect made."]}], "states_in_hse06": [{"charge": "+1", "unpaired_electrons": 0, "lowest_of_the_charges_tried_at_fermi_levels": "below 3.37 eV", "formation_energy_in_r2scan_ev": 1.35, "correction_included_in_hse06_ev": -0.03, "bonds_of_the_added_P": "O at 1.52, O at 1.54, O at 1.55, O at 1.56 Å", "unpaired_electrons_tried_in_either_method": [0], "starts": {"HSE06": 3, "r²SCAN": 10}, "largest_force_ev_per_angstrom": 0.026, "relaxed_positions_of_atoms_that_moved_over_0.15_angstrom": {"O1": [4.23, 4.91, 0.42], "O2": [4.42, 3.39, 3.7], "O3": [7.25, 5.59, 10.4], "O6": [7.8, 3.24, 0.4], "O7": [5.27, 7.42, 9.87], "O8": [6.66, 8.15, 3.9], "O9": [2.54, 1.08, 10.31], "O10": [9.98, 1.77, 1.4], "O11": [4.96, 6.14, 3.27], "O12": [9.03, 4.11, 5.88], "O16": [5.76, 8.24, 1.15], "O17": [1.61, 5.08, 0.56], "O18": [1.07, 3.36, 4.8], "O20": [5.22, 11.2, 8.37], "O21": [1.87, 2.02, 2.45], "O23": [5.9, 6.5, 6.05], "O24": [5.37, 10.38, 5.58], "O25": [3.53, 8.41, 4.45], "O27": [1.69, 10.56, 1.63], "O29": [9.08, 7.87, 3.45], "O30": [2.66, 4.74, 2.78], "O31": [4.86, 8.36, 7.43], "O32": [1.64, 6.03, 9.12], "O34": [4.05, 5.75, 8.31], "O35": [11.04, 2.37, 7.33], "O36": [5.06, 2.72, 6.82], "O38": [9.44, 7.33, 10.03], "O39": [0.12, 6.86, 1.02], "O41": [6.6, 0.93, 0.27], "O42": [2.83, 9.19, 10.28], "O43": [2.83, 1.56, 7.6], "O44": [10.91, 8.76, 5.48], "O45": [6.03, 3.08, 9.44], "O46": [7.01, 5.16, 7.73], "O47": [3.21, 1.81, 5.07], "O50": [7.62, 6.73, 1.8], "O51": [4.31, 2.17, 1.17], "O52": [4.59, 10.27, 0.52], "O55": [9.41, 5.21, 8.76], "O58": [11.1, 6.2, 3.82], "O60": [7.7, 5.84, 3.96], "O61": [0.55, 5.82, 6.25], "O65": [6.16, 3.95, 1.91], "O66": [8.71, 6.72, 6.18], "O68": [3.17, 7.17, 1.37], "O69": [7.3, 7.57, 8.61], "O70": [3.33, 5.83, 5.62], "O72": [3.87, 10.64, 2.91], "Ti73": [6.45, 10.1, 0.96], "Ti74": [4.49, 6.91, 4.83], "Ti75": [4.51, 4.76, 2.26], "Ti76": [3.2, 5.0, 10.0], "Ti78": [10.33, 7.05, 5.14], "Ti79": [0.26, 0.94, 2.53], "Ti80": [3.23, 0.74, 1.19], "Ti82": [7.4, 5.31, 5.86], "Ti83": [10.37, 8.72, 2.15], "Ti84": [9.87, 2.88, 10.71], "Ti85": [5.58, 6.82, 8.01], "Ti86": [2.51, 3.1, 3.72], "Ti87": [4.53, 10.07, 7.11], "Ti88": [1.82, 1.02, 6.07], "Ti89": [2.38, 5.87, 7.23], "Ti92": [4.04, 8.31, 0.3], "Ti94": [7.67, 4.28, 9.23], "Ti95": [2.57, 9.61, 3.48], "Ti96": [5.98, 2.56, 0.47], "Ti97": [8.92, 6.86, 8.13], "Ti100": [10.88, 4.15, 6.52], "Ti105": [4.62, 2.13, 8.39], "Ti107": [7.98, 4.51, 1.94], "P108": [7.68, 7.22, 3.27]}}, {"charge": "0", "unpaired_electrons": 1, "carriers": "some trapped elsewhere in the film", "lowest_of_the_charges_tried_at_fermi_levels": "above 3.37 eV and below 3.46 eV", "formation_energy_in_r2scan_ev": 4.11, "bonds_of_the_added_P": "O at 1.51, O at 1.54, O at 1.55, O at 1.56 Å", "atoms_with_most_spin": [{"atom": "Ti88", "spin": 0.85, "from_the_added_atom_angstrom": 7.5, "bonds": "O at 2.03, O at 2.04, O at 2.06, O at 2.08, O at 2.17, O at 2.22, O at 2.29 Å"}], "other_minima": [{"uncorrected_energy_over_this_in_hse06_ev": 0.09, "unpaired_electrons": 1}, {"uncorrected_energy_over_this_in_hse06_ev": 0.28, "unpaired_electrons": 1}], "unpaired_electrons_tried_in_either_method": [1], "starts": {"HSE06": 4, "r²SCAN": 17}, "largest_force_ev_per_angstrom": 0.018, "relaxed_positions_of_atoms_that_moved_over_0.15_angstrom": {"O1": [4.24, 4.87, 0.41], "O2": [4.5, 3.52, 3.7], "O3": [7.24, 5.61, 10.39], "O6": [7.78, 3.25, 0.43], "O7": [5.28, 7.44, 9.87], "O8": [6.71, 8.18, 3.89], "O9": [2.55, 1.03, 10.25], "O10": [9.97, 1.82, 1.45], "O11": [4.98, 6.22, 3.32], "O16": [5.78, 8.26, 1.16], "O17": [1.6, 5.04, 0.57], "O18": [1.25, 3.11, 4.93], "O20": [5.18, 11.22, 8.25], "O21": [1.92, 1.98, 2.45], "O23": [5.96, 6.52, 6.06], "O24": [5.39, 10.27, 5.5], "O25": [3.49, 8.4, 4.53], "O27": [1.64, 10.57, 1.59], "O29": [9.13, 7.88, 3.43], "O30": [2.67, 4.72, 2.8], "O31": [4.81, 8.33, 7.41], "O32": [1.64, 6.03, 9.14], "O34": [4.07, 5.74, 8.34], "O36": [5.1, 2.82, 6.81], "O38": [9.38, 7.35, 10.05], "O39": [0.13, 6.87, 1.0], "O41": [6.57, 0.98, 0.25], "O42": [2.8, 9.13, 10.36], "O44": [10.94, 8.76, 5.48], "O45": [6.03, 3.13, 9.45], "O46": [7.09, 5.18, 7.73], "O47": [3.46, 1.76, 4.94], "O50": [7.65, 6.76, 1.79], "O51": [4.31, 2.11, 1.21], "O52": [4.6, 10.26, 0.44], "O55": [9.47, 5.25, 8.81], "O57": [6.98, 10.41, 2.6], "O58": [11.1, 6.17, 3.81], "O60": [7.74, 5.86, 3.94], "O61": [0.61, 5.79, 6.22], "O65": [6.14, 4.03, 1.9], "O66": [8.77, 6.73, 6.18], "O68": [3.22, 7.07, 1.4], "O69": [7.29, 7.6, 8.6], "O70": [3.38, 5.83, 5.66], "O72": [3.85, 10.5, 2.81], "Ti73": [6.44, 10.13, 0.93], "Ti74": [4.52, 6.94, 4.89], "Ti75": [4.5, 4.87, 2.28], "Ti76": [3.19, 4.98, 10.01], "Ti78": [10.37, 7.03, 5.15], "Ti79": [0.28, 0.93, 2.54], "Ti80": [3.23, 0.69, 1.16], "Ti82": [7.45, 5.32, 5.85], "Ti83": [10.4, 8.73, 2.13], "Ti84": [9.85, 2.89, 10.73], "Ti85": [5.59, 6.84, 8.01], "Ti86": [2.64, 3.03, 3.71], "Ti89": [2.4, 5.87, 7.26], "Ti92": [4.05, 8.29, 0.33], "Ti94": [7.65, 4.27, 9.24], "Ti95": [2.56, 9.55, 3.5], "Ti96": [5.94, 2.61, 0.47], "Ti97": [8.92, 6.86, 8.14], "Ti100": [10.94, 4.11, 6.53], "Ti104": [5.23, 2.45, 5.01], "Ti105": [4.57, 2.15, 8.31], "P108": [7.72, 7.24, 3.26]}}, {"charge": "−1", "unpaired_electrons": 2, "carriers": "some trapped elsewhere in the film", "lowest_of_the_charges_tried_at_fermi_levels": "above 3.46 eV", "formation_energy_in_r2scan_ev": 7.03, "correction_included_in_hse06_ev": 0.1, "bonds_of_the_added_P": "O at 1.51, O at 1.54, O at 1.55, O at 1.56 Å", "atoms_with_most_spin": [{"atom": "Ti88", "spin": 0.86, "from_the_added_atom_angstrom": 7.5, "bonds": "O at 2.01, O at 2.03, O at 2.06, O at 2.08, O at 2.17, O at 2.22, O at 2.29 Å"}, {"atom": "Ti94", "spin": 0.75, "from_the_added_atom_angstrom": 5.7, "bonds": "O at 1.88, O at 1.93, O at 1.97, O at 2.08, O at 2.19, O at 2.23 Å"}], "other_minima": [{"uncorrected_energy_over_this_in_hse06_ev": 0.94, "unpaired_electrons": 0}], "unpaired_electrons_tried_in_either_method": [0, 2], "starts": {"HSE06": 4, "r²SCAN": 25}, "largest_force_ev_per_angstrom": 0.023, "relaxed_positions_of_atoms_that_moved_over_0.15_angstrom": {"O1": [4.24, 4.85, 0.43], "O2": [4.5, 3.54, 3.74], "O3": [7.21, 5.66, 10.44], "O6": [7.78, 3.22, 0.48], "O7": [5.24, 7.45, 9.87], "O8": [6.72, 8.19, 3.9], "O9": [2.56, 1.03, 10.26], "O10": [9.98, 1.82, 1.46], "O11": [4.97, 6.25, 3.32], "O15": [6.65, 1.41, 4.47], "O16": [5.76, 8.26, 1.18], "O17": [1.59, 5.01, 0.56], "O18": [1.26, 3.1, 4.94], "O20": [5.17, 11.19, 8.26], "O21": [1.92, 1.98, 2.46], "O23": [5.96, 6.53, 6.06], "O24": [5.39, 10.26, 5.5], "O25": [3.48, 8.4, 4.55], "O27": [1.64, 10.57, 1.59], "O28": [8.8, 2.68, 9.07], "O29": [9.14, 7.89, 3.44], "O30": [2.66, 4.71, 2.8], "O31": [4.82, 8.31, 7.39], "O32": [1.67, 6.03, 9.15], "O34": [4.1, 5.72, 8.34], "O36": [5.1, 2.79, 6.84], "O38": [9.37, 7.34, 10.06], "O39": [0.13, 6.87, 0.98], "O41": [6.58, 0.96, 0.26], "O42": [2.8, 9.13, 10.36], "O44": [10.96, 8.75, 5.48], "O45": [5.95, 3.06, 9.47], "O46": [7.18, 5.31, 7.74], "O47": [3.47, 1.75, 4.94], "O50": [7.65, 6.77, 1.81], "O51": [4.32, 2.09, 1.26], "O52": [4.61, 10.27, 0.43], "O55": [9.56, 5.27, 8.8], "O57": [6.98, 10.42, 2.62], "O58": [11.09, 6.16, 3.79], "O60": [7.74, 5.87, 3.96], "O61": [0.65, 5.78, 6.19], "O65": [6.13, 4.04, 1.93], "O66": [8.8, 6.74, 6.17], "O68": [3.22, 7.04, 1.39], "O69": [7.28, 7.65, 8.64], "O70": [3.39, 5.81, 5.66], "O72": [3.85, 10.47, 2.81], "Ti73": [6.46, 10.13, 0.94], "Ti74": [4.51, 6.94, 4.91], "Ti75": [4.5, 4.88, 2.29], "Ti76": [3.2, 4.97, 10.02], "Ti79": [0.28, 0.93, 2.53], "Ti80": [3.24, 0.67, 1.16], "Ti82": [7.47, 5.35, 5.89], "Ti83": [10.4, 8.71, 2.12], "Ti84": [9.83, 2.88, 10.72], "Ti85": [5.63, 6.82, 8.02], "Ti86": [2.64, 3.02, 3.72], "Ti89": [2.42, 5.87, 7.27], "Ti92": [4.05, 8.28, 0.34], "Ti94": [7.66, 4.22, 9.31], "Ti95": [2.55, 9.53, 3.5], "Ti96": [5.94, 2.6, 0.48], "Ti97": [8.89, 6.82, 8.16], "Ti100": [10.95, 4.11, 6.55], "Ti104": [5.24, 2.46, 5.03], "Ti105": [4.57, 2.12, 8.34], "P108": [7.73, 7.25, 3.28]}}]}